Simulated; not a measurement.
{"material": "amorphous SiO₂/largely crystalline HfO₂ with an oxide layer of 75% Sn and 25% Mg", "family": "dipole layers between amorphous silica and largely crystalline hafnia", "design": {"dopant": "Sn", "codopant": "Mg", "share": 25}, "added_cations_1e14_per_cm2": {"Mg": 1.81, "Sn": 5.44}, "method": "Learned potentials made this structure. NEP89 quenched the two films, and PET-MAD relaxed them, and then, with every mass set to 25 u, melted the middle of the stack at 5000 K, held it at 3200 K for 4.5 ps, cooled it to 1400 K in 9 ps and then to 100 K, and relaxed it. r²SCAN at 500 eV (PAW, Γ point, dipole correction) then relaxed it for up to 12 steps, towards 0.12 eV/Å. Atoms tagged 0 stayed where the potentials put them, and those tagged 2 moved as one body. The undoped stacks' and crystalline oxides' values were calculated beforehand in the DFT code, with the same PAW files. A threshold shift is the vacuum step of a blank, which is the same stack with a layer of HfO₂, less this stack's.", "check_against_measurements": "This method missed its check: for six elements, differences between mean shifts were 0.32 V off, where 0.25 was allowed and predicting no change gives 0.44. That supports a large change's direction, and not its size. The other quantities are unchecked. No measured shift was compared for Sn.", "limits": "There is no silicon channel, gate metal or fixed charge, and the layer was put at the interface by hand. The potentials have no explicit long-range electrostatics. PET-MAD's energies favour large dipoles more than r²SCAN's do, so it probably exaggerates differences between layers. The slab's free faces can set its gap. The melt's height is fixed by an assumed volume for each oxide, which the added thickness mostly repeats.", "note": "This is one small glass. Its step scatters from glass to glass by 0.6 to 1.2 V, depending on the layer, so only the mean of many is a prediction. A state's shares are as the DFT code divides it among the atoms, and another division would give other shares.", "zero_of_the_shifts": "The blank only adds HfO₂ to HfO₂, which should shift nothing, yet its vacuum step lies 0.26 ± 0.05 V from that of the stack with no layer, for an unknown cause. So the zero of these shifts is unsure by about that much, and those from the blank were mostly more negative than the measured ones. This layer's mean shift is negative from the blank and positive from the stack with no layer, so the calculation doesn't show which way it moves a threshold.", "threshold_shift_of_all_cells_V": {"mean": -0.098, "standard_error": 0.077, "cells": 116, "mean_from_the_stack_with_no_layer": 0.179}, "r2SCAN": {"vacuum_step_hafnia_less_silica_eV": -2.573, "slab_gap_eV": 2.692, "highest_filled_state_shares": {"Si": 0.04, "O": 0.94, "Hf": 0.0, "Sn": 0.0, "Mg": 0.02}, "lowest_empty_state_shares": {"Si": 0.02, "O": 0.58, "Hf": 0.1, "Sn": 0.29, "Mg": 0.01}, "threshold_shift_V": 1.332, "largest_force_left_eV_per_angstrom": 0.086, "dopants": {"Mg": {"effective_coordination_number": 3.81, "oxygen_bond_angstrom": 1.965, "share_of_its_oxygens_on_Si": 0.75, "share_of_its_oxygens_on_Hf": 0.25}, "Sn": {"effective_coordination_number": 5.1, "oxygen_bond_angstrom": 2.041, "share_of_its_oxygens_on_Si": 0.42, "share_of_its_oxygens_on_Hf": 0.46}}, "Si_O_Si_bridges": 40, "oxygens_on_one_Si": 16, "O_O_bonds": 0}, "structure_from_the_learned_potentials": {"cell_angstrom": [10.5, 10.5, 29.0], "elements": "Si Si O O O O Si Si O Si Si Si O O Si O O O O O Si Si Si O Si Si O O Si Si O Si O O O O O Si Si O O O O O O O O O O O Si O Si O O O Si O O O Si O O O O O O O O Si Si O O O O O Hf Hf Hf O O O Hf O O O O O Hf O Hf O Hf O O O O Hf O O Hf O Hf Hf Hf O O Hf Hf O Hf O O O O O Hf O O O O O Hf Hf Hf O Hf O Hf O O O O O O Hf O O O O O Hf O Hf Sn Mg Sn O Sn Mg O O O Sn Sn O O O O O O O O Sn O O", "tags": "1110111010001000001010101001111100010000111001100100101001011110011001011121111112121222212121211222122211121122221211122121211222111122222211211111111111111111111111", "positions_angstrom": [[2.5, 0.135, 12.274], [8.153, 1.004, 9.206], [1.785, 5.662, 9.494], [2.651, 1.291, 7.21], [2.086, 9.749, 13.548], [5.715, 6.26, 12.036], [4.202, 6.476, 11.443], [8.625, 1.405, 6.101], [5.693, 2.618, 13.02], [2.862, 2.906, 7.141], [1.826, 6.92, 8.494], [10.411, 3.842, 6.051], [6.434, 4.219, 18.584], [6.499, 3.457, 7.374], [7.624, 4.631, 7.418], [4.256, 3.054, 6.22], [7.015, 5.874, 6.595], [8.949, 10.359, 5.678], [6.314, 9.155, 16.16], [7.37, 8.236, 5.553], [10.065, 0.624, 11.674], [3.783, 0.12, 7.248], [2.633, 4.368, 9.952], [3.461, 9.398, 6.217], [8.624, 8.73, 13.352], [7.291, 8.768, 8.759], [8.755, 1.414, 7.744], [5.209, 0.331, 14.3], [5.9, 9.417, 14.585], [8.143, 3.838, 10.151], [9.425, 9.997, 12.683], [10.054, 0.814, 16.757], [2.096, 7.242, 5.348], [6.136, 8.044, 7.869], [7.091, 1.838, 5.615], [0.18, 4.751, 12.654], [9.135, 4.276, 6.964], [0.604, 6.722, 5.835], [6.324, 7.329, 6.405], [3.176, 3.6, 8.6], [9.734, 1.943, 15.661], [1.144, 0.407, 11.436], [7.529, 2.375, 9.855], [7.843, 4.937, 8.982], [9.776, 2.42, 5.469], [7.527, 8.066, 10.125], [1.836, 8.29, 9.401], [1.421, 3.504, 6.634], [3.222, 7.095, 7.671], [9.746, 3.83, 10.288], [3.409, 7.758, 6.192], [8.639, 8.682, 7.8], [4.567, 1.776, 13.849], [4.869, 7.239, 5.684], [3.094, 6.875, 12.546], [10.0, 7.893, 5.57], [8.78, 8.806, 6.151], [3.386, 9.779, 11.231], [7.026, 10.352, 9.007], [7.52, 4.571, 11.445], [0.2, 3.557, 11.581], [4.079, 2.564, 15.187], [1.693, 3.437, 10.903], [5.224, 0.85, 7.024], [3.758, 9.966, 8.709], [8.067, 4.635, 14.062], [3.875, 4.98, 10.811], [0.204, 5.249, 5.214], [0.657, 6.54, 7.452], [3.305, 8.914, 9.869], [5.748, 2.313, 6.502], [9.313, 0.53, 10.239], [0.836, 9.493, 19.732], [6.099, 2.365, 20.131], [7.852, 2.466, 23.78], [8.519, 7.74, 17.95], [4.741, 7.488, 16.465], [4.813, 4.145, 19.722], [4.629, 7.752, 19.79], [0.981, 7.11, 14.612], [6.081, 6.105, 20.133], [2.602, 5.971, 23.774], [10.007, 7.684, 19.53], [10.293, 2.469, 23.723], [0.515, 1.387, 17.982], [7.854, 5.965, 23.775], [2.595, 9.47, 23.778], [10.247, 7.722, 21.766], [8.998, 7.718, 23.353], [8.868, 5.866, 19.63], [6.411, 9.466, 22.253], [0.915, 2.471, 20.135], [8.999, 0.715, 23.355], [0.835, 6.012, 20.045], [7.524, 4.213, 21.963], [3.537, 9.489, 19.838], [8.778, 9.51, 19.731], [3.745, 0.717, 23.353], [4.997, 0.716, 21.768], [7.526, 0.714, 21.967], [2.265, 2.472, 18.5], [4.998, 7.715, 21.766], [3.745, 7.719, 23.35], [3.748, 4.218, 23.354], [9.955, 0.688, 19.701], [6.11, 9.458, 20.09], [3.461, 5.85, 16.505], [1.162, 5.971, 22.247], [7.246, 9.463, 18.266], [3.385, 7.756, 18.164], [6.412, 5.965, 22.252], [7.525, 7.717, 21.965], [4.997, 4.216, 21.77], [10.249, 0.717, 21.767], [2.9, 8.694, 16.084], [10.294, 5.97, 23.72], [2.226, 5.95, 18.132], [9.083, 8.176, 14.786], [3.133, 0.691, 18.034], [2.275, 7.721, 21.959], [2.277, 0.72, 21.961], [4.791, 8.161, 14.471], [6.411, 2.463, 22.253], [7.326, 2.426, 18.394], [1.159, 9.471, 22.248], [3.899, 3.654, 17.846], [4.681, 0.657, 19.669], [10.289, 9.471, 23.722], [1.162, 2.469, 22.25], [2.6, 2.47, 23.779], [8.83, 2.376, 19.829], [5.895, 7.854, 18.215], [3.572, 5.796, 19.648], [8.888, 3.842, 17.841], [5.036, 9.466, 23.72], [8.999, 4.214, 23.35], [5.042, 2.466, 23.727], [5.044, 5.97, 23.726], [7.847, 9.466, 23.786], [2.276, 4.219, 21.963], [0.818, 7.504, 17.888], [10.089, 4.17, 19.541], [10.248, 4.215, 21.764], [2.164, 9.397, 17.918], [4.971, 4.125, 16.113], [7.479, 6.595, 11.177], [8.716, 3.734, 15.779], [4.227, 7.604, 10.25], [2.674, 8.002, 14.111], [10.391, 7.946, 16.126], [6.858, 3.018, 16.338], [8.667, 0.605, 17.694], [8.82, 7.27, 12.522], [9.843, 6.066, 13.866], [7.273, 6.081, 18.381], [3.57, 2.43, 20.016], [6.116, 0.711, 18.199], [3.326, 1.425, 12.825], [9.885, 5.358, 15.746], [0.322, 9.886, 16.583], [1.16, 4.206, 18.152], [6.154, 5.9, 16.69], [5.073, 5.151, 14.441], [6.279, 4.499, 13.049], [7.06, 9.171, 13.484], [10.069, 2.175, 12.232]]}, "structure_after_r2SCAN": {"cell_angstrom": [10.5, 10.5, 29.0], "elements": "Si Si O O O O Si Si O Si Si Si O O Si O O O O O Si Si Si O Si Si O O Si Si O Si O O O O O Si Si O O O O O O O O O O O Si O Si O O O Si O O O Si O O O O O O O O Si Si O O O O O Hf Hf Hf O O O Hf O O O O O Hf O Hf O Hf O O O O Hf O O Hf O Hf Hf Hf O O Hf Hf O Hf O O O O O Hf O O O O O Hf Hf Hf O Hf O Hf O O O O O O Hf O O O O O Hf O Hf Sn Mg Sn O Sn Mg O O O Sn Sn O O O O O O O O Sn O O", "tags": "1110111010001000001010101001111100010000111001100100101001011110011001011121111112121222212121211222122211121122221211122121211222111122222211211111111111111111111111", "positions_angstrom": [[2.503, 0.091, 12.211], [8.152, 0.992, 9.191], [1.799, 5.665, 9.507], [2.651, 1.291, 7.21], [2.087, 9.745, 13.516], [5.732, 6.221, 11.966], [4.22, 6.438, 11.37], [8.625, 1.405, 6.101], [5.715, 2.56, 12.95], [2.862, 2.906, 7.141], [1.826, 6.92, 8.494], [10.411, 3.842, 6.051], [6.559, 4.081, 18.526], [6.499, 3.457, 7.374], [7.624, 4.631, 7.418], [4.256, 3.054, 6.22], [7.015, 5.874, 6.595], [8.949, 10.359, 5.678], [6.318, 9.045, 16.027], [7.37, 8.236, 5.553], [10.081, 0.555, 11.624], [3.783, 0.12, 7.248], [2.632, 4.352, 9.94], [3.461, 9.398, 6.217], [8.62, 8.644, 13.25], [7.291, 8.768, 8.759], [8.755, 1.414, 7.744], [5.208, 0.24, 14.178], [5.896, 9.323, 14.458], [8.162, 3.803, 10.114], [9.449, 9.915, 12.626], [10.082, 0.692, 16.597], [2.096, 7.242, 5.348], [6.136, 8.044, 7.869], [7.091, 1.838, 5.615], [0.186, 4.661, 12.626], [9.135, 4.276, 6.964], [0.604, 6.722, 5.835], [6.324, 7.329, 6.405], [3.176, 3.6, 8.6], [9.738, 1.798, 15.485], [1.155, 0.328, 11.358], [7.521, 2.355, 9.84], [7.843, 4.937, 8.982], [9.776, 2.42, 5.469], [7.526, 8.096, 10.142], [1.837, 8.286, 9.403], [1.421, 3.504, 6.634], [3.222, 7.095, 7.671], [9.762, 3.762, 10.248], [3.409, 7.758, 6.192], [8.639, 8.682, 7.8], [4.582, 1.691, 13.736], [4.869, 7.239, 5.684], [3.089, 6.828, 12.452], [10.0, 7.893, 5.57], [8.78, 8.806, 6.151], [3.414, 9.695, 11.231], [7.026, 10.352, 9.007], [7.555, 4.529, 11.416], [0.215, 3.481, 11.539], [4.087, 2.446, 15.089], [1.708, 3.392, 10.875], [5.224, 0.85, 7.024], [3.758, 9.966, 8.709], [8.038, 4.559, 13.997], [3.896, 4.93, 10.788], [0.204, 5.249, 5.214], [0.657, 6.54, 7.452], [3.323, 8.88, 9.838], [5.748, 2.313, 6.502], [9.316, 0.499, 10.204], [0.861, 9.352, 19.608], [6.111, 2.2, 19.971], [7.853, 2.312, 23.622], [8.531, 7.586, 17.807], [4.75, 7.325, 16.294], [4.86, 3.996, 19.561], [4.648, 7.617, 19.629], [0.948, 7.051, 14.46], [6.114, 5.988, 19.984], [2.603, 5.816, 23.616], [10.018, 7.542, 19.378], [10.294, 2.315, 23.565], [0.534, 1.286, 17.817], [7.855, 5.81, 23.617], [2.596, 9.316, 23.619], [10.248, 7.567, 21.608], [8.999, 7.564, 23.194], [8.912, 5.7, 19.441], [6.412, 9.312, 22.094], [0.943, 2.307, 19.979], [9.0, 0.561, 23.197], [0.863, 5.877, 19.898], [7.525, 4.058, 21.805], [3.558, 9.352, 19.694], [8.798, 9.366, 19.56], [3.746, 0.563, 23.195], [4.998, 0.562, 21.61], [7.528, 0.559, 21.809], [2.313, 2.329, 18.343], [4.999, 7.561, 21.608], [3.746, 7.564, 23.192], [3.749, 4.064, 23.196], [9.985, 0.537, 19.533], [6.127, 9.301, 19.932], [3.472, 5.688, 16.397], [1.163, 5.816, 22.089], [7.251, 9.322, 18.091], [3.394, 7.624, 18.024], [6.413, 5.81, 22.094], [7.526, 7.563, 21.807], [4.998, 4.062, 21.612], [10.25, 0.563, 21.609], [2.894, 8.536, 15.956], [10.295, 5.816, 23.562], [2.233, 5.839, 18.006], [9.036, 8.08, 14.703], [3.166, 0.551, 17.884], [2.276, 7.567, 21.8], [2.278, 0.566, 21.803], [4.785, 8.073, 14.352], [6.412, 2.309, 22.095], [7.364, 2.265, 18.237], [1.16, 9.316, 22.089], [4.005, 3.465, 17.714], [4.694, 0.52, 19.511], [10.29, 9.316, 23.564], [1.163, 2.315, 22.091], [2.601, 2.316, 23.62], [8.851, 2.21, 19.692], [5.91, 7.706, 18.046], [3.616, 5.645, 19.482], [8.98, 3.61, 17.676], [5.037, 9.312, 23.562], [9.0, 4.06, 23.192], [5.043, 2.312, 23.568], [5.045, 5.816, 23.568], [7.848, 9.312, 23.627], [2.277, 4.065, 21.805], [0.822, 7.384, 17.754], [10.124, 3.991, 19.37], [10.249, 4.061, 21.606], [2.181, 9.264, 17.776], [4.994, 3.993, 15.973], [7.486, 6.533, 11.052], [8.751, 3.605, 15.634], [4.25, 7.564, 10.184], [2.635, 7.959, 13.978], [10.383, 7.839, 16.003], [6.886, 2.906, 16.225], [8.702, 0.459, 17.537], [8.83, 7.187, 12.428], [9.813, 5.984, 13.777], [7.291, 5.955, 18.242], [3.587, 2.293, 19.88], [6.141, 0.562, 18.047], [3.329, 1.39, 12.725], [9.899, 5.244, 15.647], [0.356, 9.759, 16.463], [1.228, 4.067, 18.022], [6.155, 5.731, 16.589], [5.067, 5.08, 14.344], [6.271, 4.449, 12.944], [7.06, 9.094, 13.362], [10.101, 2.098, 12.203]]}, "run_times": ["melt and quench of 2 cells with the learned potential PET-MAD, 64 runs (166 atoms): 2,126 to 6,181 s each on 4 vCPUs (AMD EPYC, Intel Xeon).", "r²SCAN relaxation, 127 runs (166 atoms): 137 to 1,280 s each on 16 vCPUs (AMD EPYC, Intel Xeon).", "HSE06 single point, 4 runs (166 atoms): 487 to 764 s each on 16 vCPUs (AMD EPYC, Intel Xeon)."]}